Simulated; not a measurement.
{"formula": "BaY2CuO5", "space_group": "Pnma", "property": "permittivity and refractive index", "units": {}, "notes": ["The starting structure is a measured one from the Crystallography Open Database, with 36 atoms in the primitive cell.", "Each ground state has the lowest of a few collinear magnetic orders, which needn't be the real crystal's.", "A method without structure_from relaxed the crystal itself. Its time sums all of its runs on this crystal, with any search of magnetic orders. A method with structure_from starts from that ground state, whose runs its time leaves out, and so does one with relaxed_again_from, which then relaxes the crystal by its own method. Runs on elements and free atoms, which many crystals share, are mostly left out too. Machines differ, so like runs' times can differ severalfold. K-points are counted before symmetry."], "calculated": {"the local density approximation": [{"method": "LDA", "program": "dft", "structure_from": "LDA", "calculation": "the dielectric response", "magnetic_order_of_its_ground_state": "antiferromagnetic", "qualified_as": {"refractive index": "of the electrons alone, at long wavelengths", "birefringence": "of the electrons alone, at long wavelengths; in size"}, "caution": "Some of these results are doubtful; see the notes after them.", "values": {"static permittivity": 21.0, "electronic permittivity": 8.13, "refractive index": 2.85, "birefringence": 0.878}, "details": {"static permittivity": "a mean over directions, with 21.5 along a, 22.6 along b and 18.8 along c of the calculated Pnma cell", "electronic permittivity": "a mean over directions, with 9.57 along a, 9.77 along b and 5.05 along c of the calculated Pnma cell", "refractive index": "a mean over directions, with 3.09 along a, 3.13 along b and 2.25 along c of the calculated Pnma cell"}, "vCPU_hours": 458, "longest_run": "LDA DFPT Γ-point phonons, permittivity and Born charges with their ground state (72 atoms, 54 k-points, spin-polarised): 14 h on 32 vCPUs (AMD EPYC)", "notes_on_the_results": {"notes": ["The k-mesh may be coarse for the vibrations. It wasn't refined further, since a small error in their forces would change the static permittivity by under 4%.", "In LDA, whose gaps are usually too narrow, the least direct gap is only 0.64 eV, so the index and the figures that follow from it may be too large."]}}], "GGAs": [{"method": "BLYP", "program": "dft", "structure_from": "BLYP", "calculation": "the dielectric response", "magnetic_order_of_its_ground_state": "antiferromagnetic", "qualified_as": {"refractive index": "of the electrons alone, at long wavelengths", "birefringence": "of the electrons alone, at long wavelengths; in size"}, "caution": "Some of these results are doubtful; see the notes after them.", "values": {"static permittivity": 24.6, "electronic permittivity": 6.04, "refractive index": 2.46, "birefringence": 0.483}, "details": {"static permittivity": "a mean over directions, with 22.6 along a, 25.7 along b and 25.4 along c of the calculated Pnma cell", "electronic permittivity": "a mean over directions, with 6.46 along a, 6.98 along b and 4.67 along c of the calculated Pnma cell", "refractive index": "a mean over directions, with 2.54 along a, 2.64 along b and 2.16 along c of the calculated Pnma cell"}, "vCPU_hours": 324, "longest_run": "BLYP DFPT Γ-point phonons, permittivity and Born charges with their ground state (72 atoms, 32 k-points, 144-point k-mesh for the field's response in a reduced basis, spin-polarised): 10 h on 32 vCPUs (AMD EPYC)", "notes_on_the_results": {"notes": ["In BLYP, whose gaps are usually too narrow, the least direct gap is only 0.85 eV, so the index and the figures that follow from it may be too large."]}}, {"method": "PBE", "program": "The DFT code and perhaps", "structure_from": "PBE", "calculation": "the dielectric response", "magnetic_order_of_its_ground_state": "antiferromagnetic", "qualified_as": {"refractive index": "of the electrons alone, at long wavelengths", "birefringence": "of the electrons alone, at long wavelengths; in size"}, "caution": "Some of these results are doubtful; see the notes after them.", "values": {"electronic permittivity": 6.24, "refractive index": 2.5, "birefringence": 0.468}, "details": {"electronic permittivity": "a mean over directions, with 6.77 along a, 7.12 along b and 4.84 along c of the calculated Pnma cell", "refractive index": "a mean over directions, with 2.6 along a, 2.67 along b and 2.2 along c of the calculated Pnma cell"}, "vCPU_hours": 661, "longest_run": "PBE DFPT Γ-point phonons, permittivity and Born charges with their ground state, unfinished (72 atoms, 32 k-points, spin-polarised): 20 h on 32 vCPUs (Intel Xeon)", "notes_on_the_results": {"notes": ["In PBE, whose gaps are usually too narrow, the least direct gap is only 0.87 eV, so the index and the figures that follow from it may be too large."]}}, {"method": "PBEsol", "program": "dft", "structure_from": "PBEsol", "calculation": "the dielectric response", "magnetic_order_of_its_ground_state": "antiferromagnetic", "qualified_as": {"refractive index": "of the electrons alone, at long wavelengths", "birefringence": "of the electrons alone, at long wavelengths; in size"}, "caution": "Some of these results are doubtful; see the notes after them.", "values": {"static permittivity": 21.1, "electronic permittivity": 6.84, "refractive index": 2.62, "birefringence": 0.58}, "details": {"static permittivity": "a mean over directions, with 20.7 along a, 22.2 along b and 20.5 along c of the calculated Pnma cell", "electronic permittivity": "a mean over directions, with 7.65 along a, 7.9 along b and 4.98 along c of the calculated Pnma cell", "refractive index": "a mean over directions, with 2.77 along a, 2.81 along b and 2.23 along c of the calculated Pnma cell"}, "vCPU_hours": 403, "longest_run": "PBEsol DFPT Γ-point phonons, permittivity and Born charges with their ground state (72 atoms, 48 k-points, 144-point k-mesh for the field's response in a reduced basis, spin-polarised): 13 h on 32 vCPUs (AMD EPYC)", "notes_on_the_results": {"notes": ["In PBEsol, whose gaps are usually too narrow, the least direct gap is only 0.79 eV, so the index and the figures that follow from it may be too large."]}}, {"method": "revPBE", "program": "dft", "structure_from": "revPBE", "calculation": "the dielectric response", "magnetic_order_of_its_ground_state": "antiferromagnetic", "qualified_as": {"refractive index": "of the electrons alone, at long wavelengths", "birefringence": "of the electrons alone, at long wavelengths; in size"}, "caution": "Some of these results are doubtful; see the notes after them.", "values": {"static permittivity": 24.7, "electronic permittivity": 6.07, "refractive index": 2.46, "birefringence": 0.442}, "details": {"static permittivity": "a mean over directions, with 22.9 along a, 25.8 along b and 25.4 along c of the calculated Pnma cell", "electronic permittivity": "a mean over directions, with 6.5 along a, 6.92 along b and 4.79 along c of the calculated Pnma cell", "refractive index": "a mean over directions, with 2.55 along a, 2.63 along b and 2.19 along c of the calculated Pnma cell"}, "vCPU_hours": 346, "longest_run": "revPBE DFPT Γ-point phonons, permittivity and Born charges with their ground state (72 atoms, 32 k-points, 144-point k-mesh for the field's response in a reduced basis, spin-polarised): 11 h on 32 vCPUs (AMD EPYC)", "notes_on_the_results": {"notes": ["In revPBE, whose gaps are usually too narrow, the least direct gap is only 0.89 eV, so the index and the figures that follow from it may be too large."]}}, {"method": "RPBE", "program": "dft", "structure_from": "RPBE", "calculation": "the dielectric response", "magnetic_order_of_its_ground_state": "antiferromagnetic", "qualified_as": {"refractive index": "of the electrons alone, at long wavelengths", "birefringence": "of the electrons alone, at long wavelengths; in size"}, "caution": "Some of these results are doubtful; see the notes after them.", "values": {"static permittivity": 25.5, "electronic permittivity": 6.01, "refractive index": 2.45, "birefringence": 0.434}, "details": {"static permittivity": "a mean over directions, with 23.4 along a, 26.6 along b and 26.3 along c of the calculated Pnma cell", "electronic permittivity": "a mean over directions, with 6.41 along a, 6.86 along b and 4.78 along c of the calculated Pnma cell", "refractive index": "a mean over directions, with 2.53 along a, 2.62 along b and 2.19 along c of the calculated Pnma cell"}, "vCPU_hours": 371, "longest_run": "RPBE DFPT Γ-point phonons, permittivity and Born charges with their ground state (72 atoms, 32 k-points, 144-point k-mesh for the field's response in a reduced basis, spin-polarised): 12 h on 32 vCPUs (AMD EPYC)", "notes_on_the_results": {"notes": ["In RPBE, whose gaps are usually too narrow, the least direct gap is only 0.90 eV, so the index and the figures that follow from it may be too large."]}}], "GGAs with dispersion forces": [{"method": "PBE+D3", "program": "dft", "structure_from": "PBE+D3", "calculation": "the dielectric response", "magnetic_order_of_its_ground_state": "antiferromagnetic", "qualified_as": {"refractive index": "of the electrons alone, at long wavelengths", "birefringence": "of the electrons alone, at long wavelengths; in size"}, "caution": "Some of these results are doubtful; see the notes after them.", "values": {"static permittivity": 20.9, "electronic permittivity": 6.31, "refractive index": 2.51, "birefringence": 0.469}, "details": {"static permittivity": "a mean over directions, with 20.3 along a, 21.8 along b and 20.7 along c of the calculated Pnma cell", "electronic permittivity": "a mean over directions, with 6.92 along a, 7.15 along b and 4.86 along c of the calculated Pnma cell", "refractive index": "a mean over directions, with 2.63 along a, 2.67 along b and 2.21 along c of the calculated Pnma cell"}, "vCPU_hours": 412, "longest_run": "PBE+D3 DFPT Γ-point phonons, permittivity and Born charges with their ground state (72 atoms, 32 k-points, 144-point k-mesh for the field's response in a reduced basis, spin-polarised): 13 h on 32 vCPUs (AMD EPYC)", "notes_on_the_results": {"notes": ["In PBE+D3, whose gaps are usually too narrow, the least direct gap is only 0.88 eV, so the index and the figures that follow from it may be too large."]}}, {"method": "revPBE+D3", "program": "dft", "structure_from": "revPBE+D3", "calculation": "the dielectric response", "magnetic_order_of_its_ground_state": "antiferromagnetic", "qualified_as": {"refractive index": "of the electrons alone, at long wavelengths", "birefringence": "of the electrons alone, at long wavelengths; in size"}, "caution": "Some of these results are doubtful; see the notes after them.", "values": {"static permittivity": 20.8, "electronic permittivity": 6.2, "refractive index": 2.49, "birefringence": 0.444}, "details": {"static permittivity": "a mean over directions, with 20.1 along a, 21.7 along b and 20.5 along c of the calculated Pnma cell", "electronic permittivity": "a mean over directions, with 6.77 along a, 6.98 along b and 4.83 along c of the calculated Pnma cell", "refractive index": "a mean over directions, with 2.6 along a, 2.64 along b and 2.2 along c of the calculated Pnma cell"}, "vCPU_hours": 304, "longest_run": "revPBE+D3 DFPT Γ-point phonons, permittivity and Born charges with their ground state (72 atoms, 32 k-points, 144-point k-mesh for the field's response in a reduced basis, spin-polarised): 9.5 h on 32 vCPUs (AMD EPYC)", "notes_on_the_results": {"notes": ["In revPBE+D3, whose gaps are usually too narrow, the least direct gap is only 0.91 eV, so the index and the figures that follow from it may be too large."]}}], "meta-GGAs": [{"method": "r²SCAN+D3, with HSE06's ε∞", "program": "dft", "structure_from": "r²SCAN+D3", "calculation": "the dielectric response", "magnetic_order_of_its_ground_state": "antiferromagnetic", "values": {"static permittivity": 17.0}, "details": {"static permittivity": "a mean over directions, with 16 along a, 16.9 along b and 17.9 along c of the calculated Pnma cell"}, "vCPU_hours": 732, "longest_run": "HSE06 DFPT permittivity and Born charges with their ground state (72 atoms, 8 k-points, spin-polarised): 6.9 h on 32 vCPUs (AMD EPYC)", "time_is_shared_with": ["HSE06"]}, {"method": "r²SCAN+D4, with HSE06's ε∞", "program": "dft", "structure_from": "r²SCAN+D4", "calculation": "the dielectric response", "magnetic_order_of_its_ground_state": "antiferromagnetic", "values": {"static permittivity": 17.3}, "details": {"static permittivity": "a mean over directions, with 16.3 along a, 17.2 along b and 18.3 along c of the calculated Pnma cell"}, "vCPU_hours": 1003, "longest_run": "HSE06 DFPT permittivity and Born charges with their ground state (72 atoms, 8 k-points, spin-polarised): 12 h on 32 vCPUs (Intel Xeon)", "time_is_shared_with": ["HSE06"]}, {"method": "r²SCAN+rVV10, with HSE06's ε∞", "program": "dft", "structure_from": "r²SCAN+rVV10", "calculation": "the dielectric response", "magnetic_order_of_its_ground_state": "antiferromagnetic", "values": {"static permittivity": 16.7}, "details": {"static permittivity": "a mean over directions, with 15.9 along a, 16.7 along b and 17.6 along c of the calculated Pnma cell"}, "vCPU_hours": 949, "longest_run": "r²SCAN+rVV10 finite-difference Γ-point phonons with their ground state (72 atoms, 16 k-points, spin-polarised): 14 h on 16 vCPUs (Intel Xeon)", "time_is_shared_with": ["HSE06"]}, {"method": "r²SCAN, with HSE06's ε∞", "program": "dft", "structure_from": "r²SCAN", "calculation": "the dielectric response", "magnetic_order_of_its_ground_state": "antiferromagnetic", "values": {"static permittivity": 17.6}, "details": {"static permittivity": "a mean over directions, with 16.6 along a, 17.6 along b and 18.7 along c of the calculated Pnma cell"}, "vCPU_hours": 987, "longest_run": "HSE06 DFPT permittivity and Born charges with their ground state (72 atoms, 8 k-points, spin-polarised): 13 h on 32 vCPUs (Intel Xeon)", "time_is_shared_with": ["HSE06"]}], "hybrid functionals": [{"method": "B3LYP", "program": "dft", "structure_from": "B3LYP", "calculation": "the dielectric response", "magnetic_order_of_its_ground_state": "antiferromagnetic", "qualified_as": {"refractive index": "of the electrons alone, at long wavelengths", "birefringence": "of the electrons alone, at long wavelengths; in size"}, "values": {"electronic permittivity": 4.19, "refractive index": 2.05, "birefringence": 0.0706}, "details": {"electronic permittivity": "a mean over directions, with 4.27 along a, 4.29 along b and 4.01 along c of the calculated Pnma cell", "refractive index": "a mean over directions, with 2.07 along a, 2.07 along b and 2 along c of the calculated Pnma cell"}, "vCPU_hours": 692, "longest_run": "B3LYP DFPT Γ-point phonons with their ground state, unfinished (72 atoms, 4 k-points, spin-polarised): 15 h on 32 vCPUs (AMD EPYC)"}, {"method": "HSE06", "program": "dft", "structure_from": "r²SCAN", "calculation": "the dielectric response", "magnetic_order_of_its_ground_state": "antiferromagnetic", "qualified_as": {"electronic permittivity": "on the structure from r²SCAN", "refractive index": "on the structure from r²SCAN, of the electrons alone, at long wavelengths", "birefringence": "on the structure from r²SCAN, of the electrons alone, at long wavelengths; in size"}, "values": {"electronic permittivity": 4.18, "refractive index": 2.04, "birefringence": 0.0532}, "details": {"electronic permittivity": "a mean over directions, with 4.26 along a, 4.23 along b and 4.05 along c of the calculated Pnma cell", "refractive index": "a mean over directions, with 2.06 along a, 2.06 along b and 2.01 along c of the calculated Pnma cell"}, "vCPU_hours": 433, "longest_run": "HSE06 DFPT permittivity and Born charges with their ground state (72 atoms, 8 k-points, spin-polarised): 13 h on 32 vCPUs (Intel Xeon)", "time_is_shared_with": ["r²SCAN, with HSE06's ε∞"]}, {"method": "HSE06", "program": "dft", "structure_from": "HSE06", "calculation": "the dielectric response", "magnetic_order_of_its_ground_state": "antiferromagnetic", "qualified_as": {"refractive index": "of the electrons alone, at long wavelengths", "birefringence": "of the electrons alone, at long wavelengths; in size"}, "values": {"electronic permittivity": 4.18, "refractive index": 2.04, "birefringence": 0.0534}, "details": {"electronic permittivity": "a mean over directions, with 4.26 along a, 4.23 along b and 4.04 along c of the calculated Pnma cell", "refractive index": "a mean over directions, with 2.06 along a, 2.06 along b and 2.01 along c of the calculated Pnma cell"}, "vCPU_hours": 726, "longest_run": "HSE06 DFPT Γ-point phonons with their ground state, unfinished (72 atoms, 4 k-points, spin-polarised): 15 h on 32 vCPUs (AMD EPYC)"}, {"method": "HSE06", "program": "dft", "structure_from": "HSE06+D3", "calculation": "the dielectric response", "magnetic_order_of_its_ground_state": "antiferromagnetic", "qualified_as": {"refractive index": "of the electrons alone, at long wavelengths", "birefringence": "of the electrons alone, at long wavelengths; in size"}, "values": {"electronic permittivity": 4.21, "refractive index": 2.05, "birefringence": 0.0555}, "details": {"electronic permittivity": "a mean over directions, with 4.3 along a, 4.26 along b and 4.08 along c of the calculated Pnma cell", "refractive index": "a mean over directions, with 2.07 along a, 2.06 along b and 2.02 along c of the calculated Pnma cell"}, "vCPU_hours": 758, "longest_run": "HSE06+D3 DFPT Γ-point phonons with their ground state, unfinished (72 atoms, 4 k-points, spin-polarised): 15 h on 32 vCPUs (Intel Xeon)"}, {"method": "HSE06", "program": "dft", "structure_from": "r²SCAN+rVV10", "calculation": "the dielectric response", "magnetic_order_of_its_ground_state": "antiferromagnetic", "qualified_as": {"electronic permittivity": "on the structure from r²SCAN+rVV10", "refractive index": "on the structure from r²SCAN+rVV10, of the electrons alone, at long wavelengths", "birefringence": "on the structure from r²SCAN+rVV10, of the electrons alone, at long wavelengths; in size"}, "values": {"electronic permittivity": 4.19, "refractive index": 2.05, "birefringence": 0.0542}, "details": {"electronic permittivity": "a mean over directions, with 4.28 along a, 4.24 along b and 4.06 along c of the calculated Pnma cell", "refractive index": "a mean over directions, with 2.07 along a, 2.06 along b and 2.01 along c of the calculated Pnma cell"}, "vCPU_hours": 174, "longest_run": "HSE06 DFPT permittivity and Born charges with their ground state (72 atoms, 8 k-points, spin-polarised): 5.4 h on 32 vCPUs (AMD EPYC)", "time_is_shared_with": ["r²SCAN+rVV10, with HSE06's ε∞"]}, {"method": "HSE06", "program": "dft", "structure_from": "r²SCAN+D3", "calculation": "the dielectric response", "magnetic_order_of_its_ground_state": "antiferromagnetic", "qualified_as": {"electronic permittivity": "on the structure from r²SCAN+D3", "refractive index": "on the structure from r²SCAN+D3, of the electrons alone, at long wavelengths", "birefringence": "on the structure from r²SCAN+D3, of the electrons alone, at long wavelengths; in size"}, "values": {"electronic permittivity": 4.19, "refractive index": 2.05, "birefringence": 0.0541}, "details": {"electronic permittivity": "a mean over directions, with 4.28 along a, 4.24 along b and 4.06 along c of the calculated Pnma cell", "refractive index": "a mean over directions, with 2.07 along a, 2.06 along b and 2.01 along c of the calculated Pnma cell"}, "vCPU_hours": 223, "longest_run": "HSE06 DFPT permittivity and Born charges with their ground state (72 atoms, 8 k-points, spin-polarised): 6.9 h on 32 vCPUs (AMD EPYC)", "time_is_shared_with": ["r²SCAN+D3, with HSE06's ε∞"]}, {"method": "HSE06", "program": "dft", "structure_from": "r²SCAN+D4", "calculation": "the dielectric response", "magnetic_order_of_its_ground_state": "antiferromagnetic", "qualified_as": {"electronic permittivity": "on the structure from r²SCAN+D4", "refractive index": "on the structure from r²SCAN+D4, of the electrons alone, at long wavelengths", "birefringence": "on the structure from r²SCAN+D4, of the electrons alone, at long wavelengths; in size"}, "values": {"electronic permittivity": 4.19, "refractive index": 2.05, "birefringence": 0.0538}, "details": {"electronic permittivity": "a mean over directions, with 4.27 along a, 4.24 along b and 4.05 along c of the calculated Pnma cell", "refractive index": "a mean over directions, with 2.07 along a, 2.06 along b and 2.01 along c of the calculated Pnma cell"}, "vCPU_hours": 371, "longest_run": "HSE06 DFPT permittivity and Born charges with their ground state (72 atoms, 8 k-points, spin-polarised): 12 h on 32 vCPUs (Intel Xeon)", "time_is_shared_with": ["r²SCAN+D4, with HSE06's ε∞"]}, {"method": "HSEsol", "program": "The DFT code and perhaps", "structure_from": "HSEsol", "calculation": "the dielectric response", "magnetic_order_of_its_ground_state": "antiferromagnetic", "qualified_as": {"refractive index": "of the electrons alone, at long wavelengths", "birefringence": "of the electrons alone, at long wavelengths; in size"}, "values": {"electronic permittivity": 4.24, "refractive index": 2.06, "birefringence": 0.0569}, "details": {"electronic permittivity": "a mean over directions, with 4.34 along a, 4.28 along b and 4.1 along c of the calculated Pnma cell", "refractive index": "a mean over directions, with 2.08 along a, 2.07 along b and 2.03 along c of the calculated Pnma cell"}, "vCPU_hours": 661, "longest_run": "HSEsol DFPT Γ-point phonons with their ground state, unfinished (72 atoms, 4 k-points, spin-polarised): 15 h on 32 vCPUs (Intel Xeon)"}, {"method": "PBE0", "program": "dft", "structure_from": "PBE0", "calculation": "the dielectric response", "magnetic_order_of_its_ground_state": "antiferromagnetic", "qualified_as": {"refractive index": "of the electrons alone, at long wavelengths", "birefringence": "of the electrons alone, at long wavelengths; in size"}, "values": {"electronic permittivity": 4.15, "refractive index": 2.04, "birefringence": 0.0508}, "details": {"electronic permittivity": "a mean over directions, with 4.23 along a, 4.2 along b and 4.03 along c of the calculated Pnma cell", "refractive index": "a mean over directions, with 2.06 along a, 2.05 along b and 2.01 along c of the calculated Pnma cell"}, "vCPU_hours": 695, "longest_run": "PBE0 DFPT Γ-point phonons with their ground state, unfinished (72 atoms, 4 k-points, spin-polarised): 15 h on 32 vCPUs (AMD EPYC)"}]}, "without_a_value": [{"methods": ["the dielectric response, on r²SCANh"], "why": "It ran, and gave no value of this that we count. Its report says: A magnet's response isn't set up here in r²SCANh."}, {"methods": ["the dielectric response, on r²SCAN0"], "why": "It ran, and gave no value of this that we count. Its report says: A magnet's response isn't set up here in r²SCAN0."}, {"methods": ["the dielectric response, on r²SCAN+U"], "why": "It gave no result. It was stopped before it finished."}]}